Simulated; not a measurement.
{"formula": "CsFeF4", "space_group": "P4/nmm", "property": "electric field gradients and quadrupole couplings", "method": {"name": "r²SCAN+U (U = 2.5 eV on Fe)", "program": "dft", "known_error": "In our tests on 74 crystals, none a known magnet or with a U, 83 quadrupole couplings lay typically 10% from the measured ones, but small ones can be far off, and in four salts with nearly degenerate d orbitals Fe's Mössbauer splittings were mostly 1.6 to 3 times too large."}, "notes": ["The gradients are for atoms at rest. Vzz is the tensor's principal value of largest size. A coupling is the size of eQVzz/h, for the isotope's tabulated quadrupole moment Q (Stone, IAEA, INDC(NDS)-0833, 2021). A site's number counts its element's sites in the structure's order.", "The gradients are those of the magnetic state, whose order, uneven filling of the orbitals or slight distortion can give a site a gradient or an asymmetry that the structure's symmetry forbids. Where it makes a site's atoms differ, the largest is given. An NQR line leaves out the hyperfine field of that order, which would split it.", "The remaining notes are on the crystal's structure and ground state.", "In our tests on five chlorides and bromides, the gap in r²SCAN with a U was up to 1.5 eV too narrow. We have tested no fluoride, whose gap may be several eV too narrow.", "r²SCAN+U can choose the wrong magnetic order, or give one to a crystal that really has none."], "structure": {"origin_choice": 2, "cell": {"a": 7.827, "c": 6.523}, "sites": [["Cs", "2a", 0.75, 0.25, 0], ["Cs", "2c", 0.25, 0.25, 0.0533], ["Fe", "4e", 0, 0, 0.5], ["F", "8i", 0.25, 0.5024, 0.4567], ["F", "8j", 0.0274, 0.0274, 0.7842]], "relaxed_in": "r²SCAN+U (U = 2.5 eV on Fe)", "starting_structure": "a calculated one from the Materials Project"}, "values": {"sites": {"Cs1": {"Vzz_1e21_V_per_m2": 1.89, "asymmetry": 0.0, "Vzz_axis": "along c", "isotope": "133Cs", "quadrupole_coupling_size_MHz": 0.156, "highest_NQR_line_MHz": 0.034}, "Cs2": {"Vzz_1e21_V_per_m2": -3.18, "asymmetry": 0.0, "Vzz_axis": "along c", "isotope": "133Cs", "quadrupole_coupling_size_MHz": 0.264, "highest_NQR_line_MHz": 0.057}, "Fe": {"Vzz_1e21_V_per_m2": -8.12, "asymmetry": 0.0}, "F1": {"Vzz_1e21_V_per_m2": 11.2, "asymmetry": 0.06}, "F2": {"Vzz_1e21_V_per_m2": 6.26, "asymmetry": 0.02}}}, "ground_state": {"method": "r²SCAN+U", "program": "dft", "energy_above_hull_meV_per_atom": 0, "magnetic_order": "antiferromagnetic"}, "run_times": {"this_property": ["r²SCAN+U single point with electric field gradients (48 atoms, 75 k-points, spin-polarised): 36 s on 16 vCPUs (AMD EPYC)."]}}